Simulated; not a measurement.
{"formula": "C10H12ClNO3", "space_group": "P2_1", "property": "orbital make-up of the electronic states", "method": {"name": "r²SCAN+rVV10, with Löwdin's projections of the states", "program": "our DFT code", "known_error": "In our tests on 61 crystals, our DFT code and VASP agreed within 0.05 eV on a centre and 1 point on a share nine times in ten, but another choice of orbitals often changes a share by 10 to 60% of itself, and typically moves a centre by 0.1 eV, or by 0.3 for an early metal's d and 0.7 for a metal's p."}, "notes": ["Our DFT code projects the states on free atoms' orbitals, made orthogonal by Löwdin's method, and our own script averages over energy, so counts and shares are approximate.", "A shell's centre is the mean energy of the middle 80% of its filled states, over all its element's atoms, and its marks are the means around their 10% and 90% points. Its count includes its share of the bonds, so a formally empty shell has one too.", "What a shell has below the lowest energy that is counted, as in the 2s bands of N, O and F, is left out, so its count can be short.", "Energies are from the valence-band top, and states are counted down to −12 eV. A shell may have gaps between its marks, so its centre is a mean and needn't be a level. Weight in a distant band can pull a mark far out, and the centre too.", "The shares of the highest filled and the lowest empty state are means over any states that are degenerate with them. Those within 0.3 eV can differ, since a flatter band nearby can outweigh that state.", "The rest of the states lies in shells that aren't named, such as most elements' outer s, or in no orbital, as between the atoms.", "The remaining notes are on the crystal's structure and ground state.", "In a crystal of molecules, the gap in r²SCAN+rVV10 was typically 35 to 45% narrower than by G₀W₀ in our tests."], "values": {"filled_shells": {"C 2p": {"electrons_per_atom": 2.7, "centre_eV": -4.88, "lower_mark_eV": -9.2, "upper_mark_eV": -1.1}, "H 1s": {"electrons_per_atom": 0.7, "centre_eV": -5.3, "lower_mark_eV": -9.9, "upper_mark_eV": -1.6}, "O 2p": {"electrons_per_atom": 4.7, "centre_eV": -3.26, "lower_mark_eV": -8.1, "upper_mark_eV": -0.2}, "N 2p": {"electrons_per_atom": 3.6, "centre_eV": -3.99, "lower_mark_eV": -9.9, "upper_mark_eV": -1.0}, "Cl 3p": {"electrons_per_atom": 5.1, "centre_eV": -2.94, "lower_mark_eV": -6.4, "upper_mark_eV": -1.2}}, "shares_within_0.3_eV_of_the_valence_band_top_percent": {"O 2p": 59, "C 2p": 27, "H 1s": 8, "Cl 3p": 3, "N 2p": 1, "the rest": 2}, "shares_within_0.3_eV_of_the_conduction_band_bottom_percent": {"C 2p": 67, "N 2p": 23, "Cl 3p": 2, "H 1s": 1, "O 2p": 1, "the rest": 6}, "shares_of_the_highest_filled_state_percent": {"O 2p": 57, "C 2p": 31, "H 1s": 6, "Cl 3p": 3, "N 2p": 1, "the rest": 2}, "shares_of_the_lowest_empty_state_percent": {"C 2p": 64, "N 2p": 26, "Cl 3p": 2, "H 1s": 1, "O 2p": 1, "the rest": 7}}, "structure": {"cell": {"a": 7.098, "b": 7.343, "c": 9.437, "beta": 95.55}, "sites": [["C", "2a", 0.0717, 0, 0.3965], ["C", "2a", 0.1083, 0.6723, 0.8102], ["C", "2a", 0.1177, 0.5506, 0.6784], ["C", "2a", 0.1183, 0.0437, 0.5386], ["C", "2a", 0.1427, 0.5388, 0.9351], ["C", "2a", 0.2072, 0.9081, 0.3255], ["C", "2a", 0.2814, 0.4063, 0.8763], ["C", "2a", 0.2883, 0.2207, 0.945], ["C", "2a", 0.3825, 0.8688, 0.396], ["C", "2a", 0.4134, 0.9228, 0.5375], ["H", "2a", 0.025, 0.2466, 0.1904], ["H", "2a", 0.0125, 0.4635, 0.9499], ["H", "2a", 0.0188, 0.1134, 0.6001], ["H", "2a", 0.1451, 0.1634, 0.9337], ["H", "2a", 0.1763, 0.8636, 0.2161], ["H", "2a", 0.2037, 0.6137, 0.6012], ["H", "2a", 0.2235, 0.7717, 0.8183], ["H", "2a", 0.3429, 0.6199, 0.0806], ["H", "2a", 0.3361, 0.235, 0.0582], ["H", "2a", 0.3637, 0.0708, 0.786], ["H", "2a", 0.4244, 0.4665, 0.8843], ["H", "2a", 0.493, 0.8009, 0.3449], ["O", "2a", 0.2036, 0.6203, 0.0663], ["O", "2a", 0.2104, 0.3847, 0.7305], ["O", "2a", 0.416, 0.101, 0.8845], ["N", "2a", 0.2873, 0.0058, 0.6084], ["Cl", "2a", 0.3687, 0.3785, 0.3678]], "relaxed_in": "r²SCAN+rVV10", "starting_structure": "a measured one from the Crystallography Open Database"}, "ground_state": {"method": "r²SCAN+rVV10", "program": "our DFT code", "energy_above_hull_meV_per_atom": 264, "magnetic_order": "none"}, "run_times": {"this_property": ["Our DFT code, r²SCAN+rVV10 single point with density of states (54 atoms, 48 k-points, 384-point k-mesh for the density of states): 2.2 min on 16 vCPUs (AMD EPYC)."]}}